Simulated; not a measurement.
{"formula": "GdVO2(SeO3)2", "space_group": "P2_1/m", "property": "Bader charges", "method": {"name": "r²SCAN, with Bader's analysis of the density", "program": "our DFT code", "known_error": "In our tests on over 100 crystals, our DFT code's and VASP's mean charges of an element differed by 0.01 e in the median, and by about 0.3 e at most, in perchlorates, where our DFT code's match a calculation with all the electrons."}, "notes": ["Sites are numbered by element in the order of the structure's list, and are given only where an element's atoms differ by 0.05 e or more.", "A Bader charge is not an oxidation state: in a salt it's usually smaller, and in an alloy it also counts how the atoms share the space.", "Our own script averages the atoms' charges, and gives any maximum of the density on a bond between two like atoms of a non-metal or metalloid to those atoms.", "The remaining notes are on the crystal's structure and ground state.", "The gap in r²SCAN is typically 20 to 30% too narrow, by our tests.", "r²SCAN can choose the wrong magnetic order, or give one to a crystal that really has none."], "caution": "The crystal's structure or ground state is in some doubt; see the notes after the results.", "values": {"mean_charges_e": {"Gd": 2.28, "V": 2.33, "Se": 2.13, "O": -1.11}, "charges_of_unlike_sites_e": {"O1": -0.99, "O2": -1.19, "O3": -1.03, "O4": -1.19, "O5": -1.17, "O6": -1.18, "O7": -1.21, "O8": -1.1, "O9": -1.11, "O10": -1.2, "O11": -0.88}, "mean_basin_volumes_Å3": {"Gd": 14.0, "V": 6.7, "Se": 14.4, "O": 13.8}}, "structure": {"cell": {"a": 6.742, "b": 6.965, "c": 13.589, "beta": 90.87}, "sites": [["Gd", "2e", 0.0782, 0.25, 0.0671], ["Gd", "2e", 0.6291, 0.25, 0.8624], ["V", "4f", 0.3785, 0.0089, 0.6182], ["Se", "2e", 0.0347, 0.25, 0.3485], ["Se", "2e", 0.1108, 0.25, 0.8393], ["Se", "2e", 0.55, 0.25, 0.1338], ["Se", "2e", 0.795, 0.25, 0.5929], ["O", "2e", 0.3087, 0.25, 0.5776], ["O", "2e", 0.3078, 0.25, 0.9178], ["O", "2e", 0.5761, 0.25, 0.3853], ["O", "2e", 0.7118, 0.25, 0.0384], ["O", "2e", 0.7955, 0.25, 0.7159], ["O", "2e", 0.9835, 0.25, 0.2281], ["O", "4f", 0.0245, 0.577, 0.1003], ["O", "4f", 0.0988, 0.5543, 0.6106], ["O", "4f", 0.3587, 0.5552, 0.4338], ["O", "4f", 0.3825, 0.0743, 0.1029], ["O", "4f", 0.4202, 0.0576, 0.733]], "relaxed_in": "r²SCAN", "starting_structure": "a measured one from the Crystallography Open Database"}, "ground_state": {"method": "r²SCAN", "program": "our DFT code", "energy_above_hull_meV_per_atom": 0, "magnetic_order": "ferromagnetic", "kind_of_order_is_decided_in_this_method": false}, "notes_on_the_results": {"notes": ["The remaining notes are on the crystal's structure and ground state.", "The magnetic order is undecided, since the lowest states are too close to rank with confidence."]}, "run_times": {"this_property": ["Our DFT code, r²SCAN single point with Bader charges (48 atoms, 64 k-points, spin-polarised): 6.4 min on 16 vCPUs (Intel Xeon)."]}}